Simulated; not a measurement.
{"formula": "PbHgBr4", "space_group": "C2/m", "property": "one free layer's structure and bands, and the energy to peel it off the crystal", "method": {"name": "r²SCAN+rVV10, with HSE06 for the gap that is marked so", "program": "dft", "known_error": "In our tests its exfoliation energies lay within the wide scatter of measurements for three crystals and 35% under the one measurement for a fourth, the gaps of 11 monolayers were on average a fifth narrower than tunnelling spectra give on a substrate (which itself narrows them), and the ionisation energies of three dichalcogenides were within 0.15 eV of the usual values on a substrate, so that with the narrow gaps their affinities came out 0.4 to 0.6 eV too large, while wide-gap BN's ionisation energy was 1.5 eV too small. Those tests were all without HSE06."}, "notes": ["Here k is in the reciprocal vectors of the layer's cell.", "The layer's other figures leave out spin–orbit coupling.", "The shortest contact between the crystal's layers is Br–Br.", "The layer was relaxed with about 14 Å of vacuum between its images, keeping its symmetry, and wasn't tested for distortions or unstable vibrations. Its cell is converged to about 0.3% by its stress, with any steps made between relaxations in fixed cells.", "The space group and the ground state are the bulk crystal's, as are the sizes of the errors in the later notes, though their warnings about the method hold for the layer too."], "caution": "Some of these results are doubtful; see the notes after them.", "structure": {"free_layer": {"layer_group_in_its_standard_setting": "p2/m11", "cell": {"a": 4.176, "b": 7.338, "gamma": 90.0}, "columns": ["element", "x", "y", "height_Å"], "atoms": [["Pb", 0.0, 0.0, 0.0], ["Hg", 0.5, 0.5, 0.0], ["Br", 0.5, 0.8101, -1.685], ["Br", 0.0, 0.3506, -1.603], ["Br", 0.0, 0.6494, 1.603], ["Br", 0.5, 0.1899, 1.685]], "relaxed_in": "r²SCAN+rVV10"}, "bulk_crystal": {"cell": {"a": 14.442, "b": 4.208, "c": 7.342, "beta": 119.67}, "sites": [["Pb", "2a", 0, 0, 0], ["Hg", "2d", 0, 0.5, 0.5], ["Br", "4i", 0.1288, 0, 0.7763], ["Br", "4i", 0.3691, 0, 0.6801]], "relaxed_in": "r²SCAN+rVV10", "starting_structure": "a calculated one, made by putting other elements into a structure from the Materials Project or the Crystallography Open Database and relaxing it with the learned potential PET-OMat"}}, "values": {"exfoliation_energy_meV_per_Å2": 11.6, "exfoliation_energy_meV_per_atom": 60, "exfoliation_energy_from_a_better_stacking_meV_per_Å2": 12.1, "layer_band_gap_eV": 2.31, "layer_gap_is_direct": false, "layer_least_direct_gap_eV": 2.7, "layer_valence_top_at": "a point near k = (0.12, 0.5)", "layer_conduction_bottom_at": "Γ", "layer_band_gap_hse06_eV": 2.9, "layer_band_gap_with_spin_orbit_eV": 2.28, "layer_ionisation_energy_eV": 7.06, "layer_electron_affinity_eV": 4.76, "layer_magnetic_order": "none", "layer_thickness_between_outermost_nuclei_Å": 3.37, "layer_strain_when_freed_percent": {"least": -0.8, "greatest": -0.1}, "layer_spacing_in_the_crystal_Å": 6.27, "shortest_contact_between_layers_Å": 3.77}, "ground_state": {"method": "r²SCAN+rVV10", "program": "dft", "energy_above_hull_meV_per_atom": 46, "magnetic_order": "none"}, "notes_on_the_results": {"notes": ["By an estimate from runs of rigid layers, the crystal would gain 0.5 meV/Å² by sliding its layers to another stacking.", "Where the edges lie is less sure than the gap, since other valleys may come close.", "In HSE06, by the DFT code, at the same positions and without spin–orbit coupling, the layer's gap is 2.90 eV, indirect by 0.43 eV. The crystal's gap in HSE06 is 2.52 eV.", "In the DFT code's r²SCAN+rVV10, the layer's gap is 2.28 eV with spin–orbit coupling and 2.30 eV without.", "The remaining notes are on the crystal's structure and ground state.", "Spin–orbit coupling narrows the gap in r²SCAN+rVV10 little, if at all. In our tests on such compounds of Pb, Bi or Po, that gap was typically 20 to 30% narrower than HSE06's, which may itself be too wide."]}, "run_times": {"this_property": ["r²SCAN+rVV10 single point, 11 runs (6 atoms): from 11 s to 18 s (both of those: 90 k-points) on 4 vCPUs (Intel Xeon), summing to 2.6 min.", "r²SCAN+rVV10 relaxation in a fixed cell, 4 runs (6 atoms, 18 k-points, cell with vacuum): from 26 s to 33 s (both of those: 4 steps) on 4 vCPUs (Intel Xeon), summing to 1.9 min.", "r²SCAN+rVV10 single point with band energies, 4 runs (6 atoms, cell with vacuum): from 9 s (18 k-points, bands at 45 k-points) to 13 s (18 k-points, bands at 47 k-points) on 16 vCPUs (Intel Xeon), summing to 45 s.", "HSE06 single point with band energies, 2 runs (6 atoms): 14 s (48 k-points, bands at 5 k-points) and 25 s (18 k-points, bands at 7 k-points) on 16 vCPUs (Intel Xeon).", "r²SCAN+rVV10+SOC single point with band energies (6 atoms, 12 k-points, bands at 15 k-points, cell with vacuum): 37 s on 16 vCPUs (Intel Xeon).", "Together these used 51 vCPU-minutes."]}}